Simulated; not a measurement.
{"formula": "CaZn17Al", "space_group": "R3m", "property": "relaxed structure and formation energy", "method": {"name": "r²SCAN", "program": "dft", "known_error": "On alloys and other crystals with few anions or none in our tests, it missed measured formation enthalpies by 0.05 eV per atom and volumes by 1.5% on average. Its competing phases and elements may have used any of our builds. Put on one zero, their energies agreed within 0.13 meV per atom in nine of ten, but about one magnetic run in fifty ended in another state."}, "notes": ["A learned potential took the relaxation's first steps, and DFT finished it. No distortion of lower symmetry was looked for, except any that an order of spins or orbitals brings, so the crystal may be unstable against one.", "The hull is built from a list of measured and predicted phases of these elements, in the same method. Most of those were relaxed by a learned potential and then loosely by DFT, which in a few left the potential's cell as it was.", "The states at the Fermi level are averaged over about 0.1 eV.", "A label such as Zn1 counts that element's sites, in the structure's order.", "The formation energy is relative to fcc Ca, hcp Zn and fcc Al.", "Our list of phases has no other structure of this formula, so none was compared."], "values": {"formation_energy_eV_per_atom": -0.059, "energy_above_hull_meV_per_atom": 83, "cohesive_energy_eV_per_atom": 1.67, "band_gap_eV": 0.0, "states_at_fermi_level_per_eV_per_atom": 0.28, "unenhanced_sommerfeld_coefficient_mJ_per_K2_per_mol_of_atoms": 0.67, "density_g_per_cm3": 6.62, "volume_Å3_per_atom": 15.57, "magnetic_order": "none", "dimensions_of_bonding": 3, "is_polar": true, "nearest_neighbours_Å": {"Zn–Zn": 2.52, "Zn–Al": 2.74, "Ca–Zn": 3.1}, "neighbours": {"Ca": "19 Zn at 3.10 to 3.37 Å and 1 Al at 3.33 Å", "Zn1": "13 Zn at 2.60 to 3.06 Å and 1 Ca at 3.19 Å", "Zn2": "13 Zn (7 at 2.60 to 2.74 and 6 at 3.09 Å)", "Zn3": "10 Zn at 2.52 to 2.70 Å and 1 Ca at 3.28 Å", "Zn4": "9 Zn at 2.52 to 2.73 Å, 1 Al at 2.74 Å and 2 Ca at 3.36 and 3.37 Å [icosahedron]", "Zn5": "9 Zn at 2.53 to 2.74 Å, 1 Al at 2.84 Å and 1 Ca at 3.25 Å", "Zn6": "11 Zn at 2.57 to 3.20 Å, 1 Al at 3.10 Å and 1 Ca at 3.10 Å", "Al": "12 Zn (3 at 2.74, 3 at 2.84 and 6 at 3.10 Å) and 1 Ca at 3.33 Å"}, "lowest_mixture_of_other_formulas": [{"formula": "Ca4Zn51", "space_group": "R-3", "share_of_atoms": 0.724, "formation_energy_eV_per_atom": -0.196, "structure_is_from": "the Materials Project"}, {"formula": "Zn", "share_of_atoms": 0.224}, {"formula": "Al", "share_of_atoms": 0.053}], "energy_above_that_mixture_meV_per_atom": 83}, "structure": {"cell": {"a": 8.768, "c": 13.33}, "sites": [["Ca", "3a", 0, 0, 0.0007], ["Zn", "3a", 0, 0, 0.2398], ["Zn", "3a", 0, 0, 0.4349], ["Zn", "9b", 0.1638, 0.8362, 0.1605], ["Zn", "9b", 0.1656, 0.8344, 0.8322], ["Zn", "9b", 0.1665, 0.8335, 0.5146], ["Zn", "18c", 0.016, 0.3253, 0.3349], ["Al", "3a", 0, 0, 0.751]], "relaxed_in": "r²SCAN", "before_relaxation": {"source": "a calculated one from the Alexandria database", "space_group": "R3m", "cell": {"a": 8.916, "c": 13.55}, "sites": [["Ca", "3a", 0, 0, 0], ["Zn", "3a", 0, 0, 0.2396], ["Zn", "3a", 0, 0, 0.4364], ["Zn", "9b", 0.1628, 0.8372, 0.1607], ["Zn", "9b", 0.1638, 0.8362, 0.829], ["Zn", "9b", 0.1659, 0.8341, 0.5167], ["Zn", "18c", 0.0133, 0.3196, 0.3345], ["Al", "3a", 0, 0, 0.7485]]}}, "notes_on_the_results": {"notes": ["No lower state came from starting with parallel spins."]}, "run_times": {"relaxation_and_ground_state": ["The learned potential PET-MAD, first guess at the structure, which DFT may not use (19 atoms): 11 s on 4 vCPUs (AMD EPYC).", "r²SCAN single point, 2 runs (19 atoms): 36 s (112 k-points, light settings) and 53 s (32 k-points, spin-polarised) on 4 vCPUs (Intel Xeon).", "r²SCAN single point, 3 runs (19 atoms): from 8 s (112 k-points, spin-polarised, light settings) to 25 s (400 k-points) on 16 vCPUs, summing to 43 s.", "r²SCAN relaxation (19 atoms, 175 k-points, 7 steps): 20 s on 16 vCPUs (Intel Xeon).", "r²SCAN single point with band energies (19 atoms, 175 k-points, bands at 98 k-points): 52 s on 16 vCPUs (AMD EPYC).", "Together these used 37 vCPU-minutes."]}}